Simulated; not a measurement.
{"formula": "CrNb2O6", "space_group": "P4_2/mnm", "property": "band gap", "method": {"name": "HSE06, without phonons or spin–orbit coupling", "program": "dft", "known_error": "In our tests on 44 magnetic insulators of 3d metals, HSE06 missed the measured gap, mostly an edge of absorption, by 0.7 eV on average, and was usually too wide."}, "notes": ["Whether the gap is direct is judged in the zone of the magnetic cell, which is twice as large as the crystal's primitive cell and folds its bands.", "An atomic sphere holds only a third to three quarters of a 4d or 5d ion's spin.", "The remaining notes are on the crystal's structure and ground state.", "r²SCAN+U can choose the wrong magnetic order, or give one to a crystal that really has none."], "caution": "Some of these results are doubtful; see the notes after them.", "structure": {"cell": {"a": 4.702, "c": 9.088}, "sites": [["Cr", "2a", 0, 0, 0], ["Nb", "4e", 0, 0, 0.3388], ["O", "4f", 0.2943, 0.2943, 0], ["O", "8j", 0.3014, 0.3014, 0.3341]], "relaxed_in": "r²SCAN+U (U = 1 eV on Cr)", "starting_structure": "a calculated one from the Open Quantum Materials Database"}, "values": {"band_gap_eV": 1.02, "gap_type": "indirect, but nearly direct", "least_direct_gap_eV": 1.03, "sizes_of_the_largest_moments_within_atomic_spheres_μB": {"Cr": 2.49, "Nb": 0.24}}, "ground_state": {"method": "r²SCAN+U", "program": "dft", "energy_above_hull_meV_per_atom": 4, "band_gap_eV": 0.24, "magnetic_order": "antiferromagnetic"}, "notes_on_the_results": {"notes": ["HSE06 can hold up moments and open a false gap in a compound of a 4d or 5d metal that is really a metal, as many ruthenates and molybdates are."]}, "run_times": {"this_property": ["HSE06 single point with band energies, 2 runs (36 atoms, 36 k-points, bands at 6 k-points, spin-polarised): 2.2 to 2.4 min each on 32 vCPUs (AMD EPYC)."]}}